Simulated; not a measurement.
{"formula": "Sc12Co6Al", "space_group": "Im-3", "property": "magnetic ground state among collinear orders", "method": {"name": "r²SCAN", "program": "dft", "known_error": "On metals of V to Ni other than oxides and halides in our tests, it told rightly whether a magnet has a net moment or is an antiferromagnet in 82 of 96, made strong magnets' net moments 14% too large on average, and gave moments to 13 of 22 that have no magnetic order. Its competing phases and elements may have used any of our builds. Put on one zero, their energies agreed within 0.13 meV per atom in nine of ten, but about one magnetic run in fifty ended in another state."}, "notes": ["The moments are spins alone, and a site's is that within a sphere whose radius is about 0.4 of its atom's shortest bond.", "Moments that are too large can reverse the polarisation's sign, as they do in iron.", "r²SCAN puts the magnetic metals Cr, Fe and Co too low in energy beside many of their compounds, so one that has been made can seem unstable, most of all where that element is among its competing phases.", "In our tests r²SCAN made most magnetic metals' net moments too large, a few by over half. A weak moment can be several times too large, and even a large one may not be real."], "caution": "Some of these results are doubtful; see the notes after them.", "values": {"magnetic_order": "ferrimagnetic", "kind_of_order_is_decided_in_this_method": true, "net_moment_μB_per_formula_unit": 0.91, "magnetisation_T": 0.029, "site_moments_μB": {"Sc": -0.14, "Co": 0.83}, "spin_polarisation_at_fermi_level_percent": -32, "list_of_orders": [{"order": "parallel spins on Co", "energy_meV_per_magnetic_atom": 0}, {"order": "spins opposed in 1/3 of the Co–Co pairs at 3.57 Å", "energy_meV_per_magnetic_atom": 14.9}, {"order": "spins opposed in all of the Co–Co pairs at 3.57 Å (0.4 μB on Co)", "energy_meV_per_magnetic_atom": 29}, {"order": "no moments", "energy_meV_per_magnetic_atom": 31}]}, "structure": {"cell": {"a": 8.96}, "sites": [["Sc", "24g", 0, 0.1942, 0.295], ["Co", "12e", 0.1198, 0, 0.5], ["Al", "2a", 0, 0, 0]], "relaxed_in": "r²SCAN", "starting_structure": "a calculated one from the Alexandria database"}, "ground_state": {"method": "r²SCAN", "program": "dft", "energy_above_hull_meV_per_atom": 55}, "notes_on_the_results": {"notes": ["By their coarse meshes of k-points, the list's energies can be several meV off.", "The polarisation is averaged over about 0.1 eV, and is negative since it favours the minority spin.", "The sites' moments are largely cancelled by an opposed spin that is spread over the other atoms and between them.", "This is the lowest state found from seven collinear starts. The list's distances and energies, per Co, are from rougher runs with fewer k-points, on the structure relaxed from parallel spins. With the two compared states relaxed and with the full k-points, the best other state whose large spins aren't parallel lies 13.7 meV per Co higher.", "It isn't a half-metal: the minority spin has a gap of 0.10 eV, but the Fermi level lies 0.23 eV below it."]}}